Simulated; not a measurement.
{"formula": "Y3Au2Zn4", "space_group": "C2/m", "property": "electric field gradients and quadrupole couplings", "method": {"name": "r²SCAN", "program": "dft", "known_error": "These runs use's own PAW data, which differ from the ground state's."}, "notes": ["The gradients are for atoms at rest. Vzz is the tensor's principal value of largest size. A coupling is the size of eQVzz/h, for the isotope's tabulated quadrupole moment Q (Stone, IAEA, INDC(NDS)-0833, 2021). A site's number counts its element's sites in the structure's order.", "Spin–orbit coupling is left out, which can move the gradients at and beside Au. In our tests it moved some heavy elements' by next to nothing, and Bi's in Bi₂Se₃ by over half."], "caution": "Some of these results are doubtful; see the notes after them.", "structure": {"cell": {"a": 10.499, "b": 4.479, "c": 8.52, "beta": 113.98}, "sites": [["Y", "2a", 0, 0, 0], ["Y", "4i", 0.3269, 0, 0.34], ["Au", "4i", 0.3962, 0, 0.7293], ["Zn", "4i", 0.0431, 0, 0.3831], ["Zn", "4i", 0.2767, 0, 0.9489]], "relaxed_in": "r²SCAN", "starting_structure": "a calculated one from the Alexandria database"}, "values": {"sites": {"Y1": {"Vzz_1e21_V_per_m2": 3.07, "asymmetry": 0.59}, "Y2": {"Vzz_1e21_V_per_m2": -2.49, "asymmetry": 0.28}, "Au": {"Vzz_1e21_V_per_m2": 39.9, "asymmetry": 0.01, "Vzz_axis": "at 89° to its shortest bond (to Zn)", "isotope": "197Au", "quadrupole_coupling_size_MHz": 528, "highest_NQR_line_MHz": 264}, "Zn1": {"Vzz_1e21_V_per_m2": 10.5, "asymmetry": 0.03, "isotope": "67Zn", "quadrupole_coupling_size_MHz": 30.9, "highest_NQR_line_MHz": 9.27}, "Zn2": {"Vzz_1e21_V_per_m2": 9.56, "asymmetry": 0.06, "isotope": "67Zn", "quadrupole_coupling_size_MHz": 28.2, "highest_NQR_line_MHz": 8.45}}}, "ground_state": {"method": "r²SCAN", "program": "dft", "energy_above_hull_meV_per_atom": 16, "magnetic_order": "none"}, "notes_on_the_results": {"notes": ["By Löwdin's projections in the DFT code, Au's d orbitals hold 9.62 electrons, and dxy + dx²−y² − (dxz + dyz)/2 − dz² is −0.03, with z along the axis of Vzz. These counts move charge from anions to cations, so they compare only between sites with like neighbours, and to about 0.03 electron. A positive imbalance makes Vzz more positive, but uneven p orbitals, which aren't counted, often outweigh it.", "The gradient at Au is less sure than the known error says. Those of linear gold(I) were 11 to 38% too small, and those of square-planar gold(III) up to 1.9 mm/s off, most of all where the measured one is near zero.", "At Y1, Y2, Zn1 and Zn2, a coarser mesh of k-points may change the gradient by up to a quarter, or by 0.04 × 10²¹ V/m² where it is small."]}, "run_times": {"this_property": ["r²SCAN single point with electric field gradients (9 atoms, 2,268 k-points): 45 s on 16 vCPUs (Intel Xeon).", "r²SCAN single point with electric field gradients on a coarser k-mesh as a check (9 atoms, 1,080 k-points): 2.2 min on 4 vCPUs (Intel Xeon).", "r²SCAN single point (9 atoms, 525 k-points): 15 s on 16 vCPUs (AMD EPYC).", "Together these used 25 vCPU-minutes."]}}